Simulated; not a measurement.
{"material": "amorphous Hf₄₆Si₃₉La₁₅ oxide", "family": "amorphous high-κ oxides", "design": {"base": "Hf", "second": "La", "second_percent": 15, "third": "Si", "third_percent": 39, "fourth": null, "fourth_percent": 0, "nitrogen": 0}, "nominal_atomic_percent": {"Hf": 15.73, "La": 5.13, "O": 65.81, "Si": 13.33}, "method": "One cell of this glass, which learned potentials quenched from the melt and DFT then relaxed. One cell's values scatter about the glass's. Springs kept the hot anions from pairing. So fast a quench leaves more disorder than a real glass has, and the composition may really crystallise or unmix. VASP then calculated the cells in r²SCAN+rVV10 at one k-point, without spin. A learned potential proposes how the ions follow a strain or a field, and directions in which it slides are pinned. That can leave one cell's modulus a fifth too high. The moduli are Voigt's averages, an upper bound. Neighbours are counted within 1.32 times the cation's usual distance to its three nearest anions, and their means are over the cations. The mean bond length averages each kind of bond's median. The formation energy is from the elements' crystals and molecules, with no correction. The electrons' responses are plain r²SCAN's. The spectrum is of independent electrons on a finer mesh, with the empty bands raised by HSE06's shift. Tauc's line is fitted where α is 30,000 to 200,000 per cm, and no gap is given where it ends well below the cells' lowest transitions. The index is at 633 nm, from ε∞ in a finite field, with that spectrum's dispersion.", "check_against_measurements": {"summary": "Against measurements on dense films and bulk glasses of oxides and oxynitrides, this method's mean error, and its root-mean-square error in a change, were: density 1% low and 5% (45 cases); Young's modulus 18% low and 21% (29 cases); index 1% high and 3% (34 cases); dielectric constant κ 3% low and 37% (76 cases); Tauc gap 13% low and 23% (31 cases, and 1 with no value). Over amorphous materials of all sorts, they were 1% high and 2% for 50 bond lengths, and 1% high and 13% for 53 coordination numbers. No formation energy or thermal conductivity was compared.", "properties": {"density": {"bar": "met", "least_change_taken_as_resolved": "12%"}, "Young's modulus": {"bar": "missed, with an error in a change of 21% (23% among films), against a bar of 11% and 64% for predicting no change", "least_change_taken_as_resolved": "26%"}, "refractive index": {"bar": "missed, with an error in a change of 4.1% among films, against a bar of 3.5% and 19% for predicting no change", "least_change_taken_as_resolved": "7%"}, "dielectric constant κ": {"bar": "missed, with an error in a change of 37% (45% among films), against a bar of 15% and 90% for predicting no change", "least_change_taken_as_resolved": "57%"}, "Tauc gap": {"bar": "missed, with an error in a change of 23%, against a bar of 9% and 39% for predicting no change", "least_change_taken_as_resolved": "26%"}, "mean bond length": {"bar": "missed, with an error in a change of 2.7% among films, against a bar of 2% and 22% for predicting no change", "least_change_taken_as_resolved": "4%"}, "mean coordination number": {"bar": "missed, with an error in a change of 13% (15% among films), against a bar of 10% and 69% for predicting no change", "least_change_taken_as_resolved": "17%"}}}, "atoms_in_the_cell": {"Hf": 16, "La": 4, "O": 66, "Si": 14}, "density_g_per_cm3": 5.709, "youngs_modulus_gpa": 91.32, "mean_coordination": 5.324, "mean_bond_length_angstrom": 2.009, "formation_energy_ev_per_atom": -3.41, "bulk_modulus_gpa": 65.26, "shear_modulus_gpa": 36.044, "failures": [], "structure_from_the_learned_potential": {"cubic_cell_side_angstrom": 11.251, "positions_angstrom": {"Hf": [[8.609, 0.35, 2.819], [8.498, 9.662, 9.099], [5.689, 9.28, 10.271], [8.74, 8.595, 1.044], [2.574, 9.443, 8.733], [7.662, 1.946, 5.916], [10.886, 2.652, 4.63], [4.677, 2.563, 6.862], [5.415, 10.373, 7.271], [5.663, 2.596, 3.217], [6.882, 8.964, 4.031], [10.822, 0.223, 7.041], [10.805, 2.207, 1.008], [9.17, 3.549, 9.089], [5.84, 6.435, 2.557], [3.12, 4.696, 3.773]], "La": [[2.544, 3.639, 9.91], [0.753, 10.466, 2.981], [3.646, 8.456, 4.881], [5.589, 1.404, 10.299]], "O": [[4.802, 9.34, 2.936], [10.908, 3.651, 7.972], [0.991, 1.298, 5.625], [10.307, 2.654, 10.453], [3.725, 9.27, 7.062], [9.275, 5.319, 9.949], [5.81, 7.304, 4.318], [1.929, 4.836, 7.587], [4.949, 0.81, 2.758], [3.813, 2.134, 0.298], [3.675, 6.61, 2.883], [7.525, 8.504, 10.674], [5.953, 2.91, 5.292], [5.11, 10.526, 0.528], [3.884, 8.137, 9.876], [9.128, 3.667, 4.358], [7.356, 5.147, 2.919], [0.268, 6.599, 9.725], [3.69, 0.884, 6.318], [11.221, 0.334, 0.516], [7.464, 1.815, 3.677], [8.037, 3.092, 7.473], [0.023, 5.023, 0.558], [5.709, 9.805, 5.408], [9.762, 9.731, 10.804], [9.599, 9.842, 2.409], [8.419, 8.451, 5.258], [1.479, 2.703, 0.652], [1.572, 10.977, 7.433], [3.579, 5.444, 10.557], [6.396, 2.841, 1.353], [7.092, 10.938, 9.894], [0.479, 4.263, 5.478], [8.612, 1.333, 1.02], [4.524, 4.6, 7.428], [0.194, 3.521, 2.74], [7.384, 7.796, 2.308], [1.482, 5.737, 2.63], [2.233, 0.585, 2.063], [6.23, 1.056, 7.11], [3.231, 3.593, 5.552], [10.403, 0.069, 9.034], [1.705, 8.343, 3.079], [2.453, 7.384, 0.658], [7.634, 2.991, 10.42], [10.465, 1.232, 3.107], [2.286, 10.426, 4.835], [8.188, 10.917, 4.755], [8.987, 3.687, 1.594], [1.209, 10.015, 10.1], [10.94, 6.202, 7.172], [9.76, 1.624, 6.01], [4.428, 10.602, 9.148], [9.892, 8.305, 8.42], [8.809, 10.516, 7.181], [3.069, 6.068, 5.456], [4.128, 2.369, 8.782], [3.144, 2.957, 2.756], [6.979, 10.421, 2.349], [1.327, 8.126, 7.931], [10.641, 10.11, 5.551], [6.556, 9.077, 8.287], [5.172, 7.182, 0.629], [4.991, 4.588, 3.284], [10.022, 5.67, 2.889], [9.913, 7.145, 0.577]], "Si": [[2.3, 7.169, 2.225], [5.324, 10.619, 2.133], [9.033, 9.849, 5.685], [2.244, 0.264, 5.997], [0.357, 4.743, 7.02], [0.074, 5.04, 2.181], [2.725, 1.982, 1.485], [11.044, 10.689, 10.434], [3.225, 4.93, 6.583], [11.196, 7.375, 8.293], [7.878, 2.773, 0.748], [3.796, 6.949, 11.031], [10.437, 6.045, 10.79], [8.806, 4.572, 3.048]]}}, "structure_relaxed_by_dft": {"cubic_cell_side_angstrom": 11.223, "positions_angstrom": {"Hf": [[8.574, 0.352, 2.799], [8.495, 9.669, 9.085], [5.691, 9.272, 10.21], [8.705, 8.562, 1.054], [2.593, 9.455, 8.727], [7.694, 1.964, 5.826], [10.895, 2.633, 4.638], [4.719, 2.587, 6.82], [5.389, 10.405, 7.206], [5.622, 2.605, 3.181], [6.854, 8.877, 4.005], [10.822, 0.254, 7.056], [10.759, 2.217, 1.022], [9.153, 3.543, 9.051], [5.783, 6.37, 2.533], [3.048, 4.671, 3.759]], "La": [[2.44, 3.567, 9.87], [0.72, 10.441, 3.029], [3.624, 8.416, 4.866], [5.563, 1.422, 10.249]], "O": [[4.783, 9.266, 2.902], [10.941, 3.648, 7.985], [1.033, 1.321, 5.618], [10.299, 2.644, 10.415], [3.706, 9.282, 7.032], [9.227, 5.31, 9.93], [5.772, 7.245, 4.306], [1.975, 4.826, 7.573], [4.933, 0.788, 2.755], [3.77, 2.09, 0.277], [3.637, 6.576, 2.868], [7.5, 8.486, 10.649], [5.967, 2.915, 5.227], [5.11, 10.492, 0.516], [3.888, 8.127, 9.845], [9.084, 3.607, 4.396], [7.277, 5.043, 2.924], [0.27, 6.562, 9.723], [3.737, 0.87, 6.31], [11.164, 0.333, 0.564], [7.443, 1.837, 3.583], [8.041, 3.084, 7.429], [11.201, 4.971, 0.579], [5.711, 9.77, 5.373], [9.75, 9.686, 10.804], [9.547, 9.791, 2.447], [8.424, 8.496, 5.215], [1.46, 2.691, 0.683], [1.598, 10.988, 7.446], [3.472, 5.425, 10.429], [6.343, 2.821, 1.301], [7.103, 10.936, 9.9], [0.5, 4.268, 5.46], [8.569, 1.305, 0.994], [4.613, 4.627, 7.331], [0.201, 3.52, 2.769], [7.35, 7.712, 2.289], [1.429, 5.753, 2.627], [2.219, 0.549, 2.068], [6.254, 1.083, 7.058], [3.232, 3.571, 5.54], [10.378, 0.077, 9.047], [1.694, 8.336, 3.065], [2.432, 7.36, 0.634], [7.631, 2.974, 10.368], [10.421, 1.241, 3.111], [2.291, 10.398, 4.843], [8.197, 11.028, 4.799], [8.952, 3.637, 1.609], [1.232, 10.032, 10.101], [10.949, 6.198, 7.16], [9.785, 1.657, 6.043], [4.431, 10.614, 9.109], [9.879, 8.29, 8.424], [8.842, 10.51, 7.179], [3.051, 6.052, 5.422], [4.09, 2.4, 8.721], [3.149, 2.922, 2.754], [6.957, 10.36, 2.368], [1.342, 8.126, 7.963], [10.643, 10.149, 5.519], [6.557, 9.125, 8.252], [5.13, 7.044, 0.613], [4.923, 4.576, 3.28], [9.938, 5.626, 2.923], [9.905, 7.121, 0.612]], "Si": [[2.276, 7.158, 2.204], [5.299, 10.571, 2.124], [9.032, 9.893, 5.661], [2.274, 0.275, 5.996], [0.399, 4.74, 7.011], [0.03, 5.032, 2.204], [2.71, 1.945, 1.491], [11.02, 10.667, 10.448], [3.265, 4.928, 6.558], [11.184, 7.359, 8.299], [7.841, 2.749, 0.73], [3.758, 6.898, 10.962], [10.396, 6.017, 10.778], [8.741, 4.502, 3.076]]}}, "run_times": ["melt and quench on the learned potential PET-MAD-S 1.6 (with VASP's single points, to correct its pressure), 6 runs (97 to 102 atoms): 4,974 to 6,684 s each on 4 vCPUs (AMD EPYC).", "r²SCAN+rVV10 relaxation in VASP, 6 runs (97 to 102 atoms): 453 to 7,667 s each on 16 vCPUs (AMD EPYC).", "r²SCAN response to a field in VASP, 4 runs (97 to 102 atoms): 2,137 to 7,002 s each on 16 vCPUs (AMD EPYC).", "r²SCAN+rVV10 force constants in VASP, 4 runs (97 to 102 atoms): 547 to 1,171 s each on 16 vCPUs (AMD EPYC).", "r²SCAN+rVV10 elastic constants in VASP, 6 runs (97 to 102 atoms): 965 to 2,137 s each on 16 vCPUs (AMD EPYC, Intel Xeon).", "HSE06 levels in VASP, 4 runs (97 to 102 atoms): 208 to 457 s each on 16 vCPUs (AMD EPYC, Intel Xeon).", "r²SCAN optical spectrum in VASP, 4 runs (97 to 102 atoms): 910 to 1,089 s each on 16 vCPUs (AMD EPYC, Intel Xeon)."]}